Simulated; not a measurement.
{"formula": "Li2CrO2F", "space_group": "P-3m1", "property": "orbital make-up of the electronic states", "method": {"name": "r²SCAN+U (U = 1 eV on Cr), with Löwdin's projections of the states", "program": "our DFT code", "known_error": "In our tests on eleven compounds of Cr to Ni, VASP's U, which acts on other orbitals than our DFT code's, gave the d states 1 to 9 points more of the valence edge, in one made the lowest empty state another band's, and moved the d states' centre up by up to 0.4 eV and the anion's p down by up to 0.6 in the five where those were compared, while another choice of orbitals often changes a share by 10 to 60% of itself."}, "notes": ["Our DFT code projects the states on free atoms' orbitals, made orthogonal by Löwdin's method, and our own script averages over energy, so counts and shares are approximate.", "A shell's centre is the mean energy of the middle 80% of its filled states, over all its element's atoms, and its marks are the means around their 10% and 90% points. Its count includes its share of the bonds, so a formally empty shell has one too.", "What a shell has below the lowest energy that is counted, as in the 2s bands of N, O and F, is left out, so its count can be short.", "Energies are from the valence-band top, and states are counted down to −12 eV. A shell may have gaps between its marks, so its centre is a mean and needn't be a level. Weight in a distant band can pull a mark far out, and the centre too.", "The U lowers the filled states of the shell that it acts on and raises the empty ones, so these figures depend on its size.", "The shares of the highest filled and the lowest empty state are means over any states that are degenerate with them. Those within 0.3 eV can differ, since a flatter band nearby can outweigh that state.", "The rest of the states lies in shells that aren't named, such as most elements' outer s, or in no orbital, as between the atoms. Most metals' empty p shells aren't projected on, so their neighbours' counts and shares take in part of that weight.", "The remaining notes are on the crystal's structure and ground state.", "In our tests on oxides, the gap in r²SCAN with a U missed measured ones by 0.5 eV on average, and was about as often too wide as too narrow.", "r²SCAN+U can choose the wrong magnetic order, or give one to a crystal that really has none."], "caution": "The crystal's structure or ground state is in some doubt; see the notes after the results.", "structure": {"cell": {"a": 2.886, "c": 7.09}, "sites": [["Li", "2d", "1/3", "2/3", 0.3398], ["Cr", "1a", 0, 0, 0], ["O", "2d", "1/3", "2/3", 0.8456], ["F", "1b", 0, 0, 0.5]], "relaxed_in": "r²SCAN+U (U = 1 eV on Cr)", "starting_structure": "a calculated one, made by putting other elements into a structure from the Materials Project or the Crystallography Open Database and relaxing it with the learned potential PET-OMat"}, "values": {"filled_shells": {"Cr 3d": {"electrons_per_atom": 4.1, "centre_eV": -2.26, "lower_mark_eV": -5.4, "upper_mark_eV": -0.2}, "O 2p": {"electrons_per_atom": 5.1, "centre_eV": -3.55, "lower_mark_eV": -5.5, "upper_mark_eV": -1.4}, "F 2p": {"electrons_per_atom": 5.8, "centre_eV": -4.68, "lower_mark_eV": -5.7, "upper_mark_eV": -3.7}}, "shares_within_0.3_eV_of_the_valence_band_top_percent": {"Cr 3d": 66, "O 2p": 30, "the rest": 4}, "shares_within_0.3_eV_of_the_conduction_band_bottom_percent": {"Cr 3d": 77, "O 2p": 16, "the rest": 7}, "shares_of_the_highest_filled_state_percent": {"Cr 3d": 63, "O 2p": 33, "the rest": 4}, "shares_of_the_lowest_empty_state_percent": {"Cr 3d": 75, "O 2p": 15, "the rest": 10}}, "ground_state": {"method": "r²SCAN+U", "program": "our DFT code", "energy_above_hull_meV_per_atom": 2, "magnetic_order": "antiferromagnetic"}, "notes_on_the_results": {"notes": ["The remaining notes are on the crystal's structure and ground state.", "A non-collinear magnetic order, of which none was calculated, is likely to be lower.", "In its magnetic order, a distortion strains the crystal by up to 0.3% and shifts atoms by up to 0.02 Å, which is averaged out in the structure that is given."]}, "run_times": {"this_property": ["Our DFT code, r²SCAN+U single point with density of states (24 atoms, 5×5×5 k-mesh, 11×11×11 k-mesh for the density of states, spin-polarised): 2.0 min on 16 vCPUs (Intel Xeon)."]}}